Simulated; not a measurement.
{"formula": "Sc12Ni5Sn", "space_group": "Immm", "property": "Mössbauer parameters", "of": {"nucleus": "119Sn"}, "method": {"name": "r²SCAN", "program": "dft", "known_error": "In our tests its isomer shifts missed 27 measured ones by 0.12 mm/s on average, and its splittings were typically a quarter off, and too large for tin(II)."}, "notes": ["The parameters are for atoms at rest. Velocities are for the γ ray of 23.87 keV. The splitting has the sign of eQVzz, for the excited level's tabulated quadrupole moment Q of −132 mb (Stone, IAEA, INDC(NDS)-0833, 2021).", "The hyperfine field rests on the calculated magnetic order, leaves out its orbital and dipolar parts, and isn't given as a value. At Sb in Pd₂MnSb it was 15% too large (Phys. Rev. C 13, OSTI 7362589).", "The isomer shift is against CaSnO₃ or SnO₂, from the density at the nucleus by a straight line that is fitted to the measured shifts of 27 sites. How well it ranks similar crystals hasn't been tested.", "Spin–orbit coupling is left out, which can move the gradients at and beside Sn. In our tests it moved some heavy elements' by next to nothing, and Bi's in Bi₂Se₃ by over half.", "The gradients are those of the magnetic state, whose order, uneven filling of the orbitals or slight distortion can give a site a gradient or an asymmetry that the structure's symmetry forbids."], "caution": "The crystal's structure or ground state is in some doubt; see the notes after the results.", "values": {"sites": {"Sn": {"isomer_shift_mm_per_s": 1.62, "quadrupole_splitting_mm_per_s": -0.45, "Vzz_1e21_V_per_m2": 5.46, "asymmetry": 0.13, "Vzz_axis": "along b", "contact_hyperfine_field_T": null}}}, "structure": {"cell": {"a": 8.714, "b": 8.816, "c": 9.233}, "sites": [["Sc", "8l", 0, 0.1966, 0.217], ["Sc", "8m", 0.3013, 0, 0.3224], ["Sc", "8n", 0.2878, 0.1822, 0], ["Ni", "2a", 0, 0, 0], ["Ni", "4g", 0, 0.358, 0], ["Ni", "4j", 0.5, 0, 0.1284], ["Sn", "2c", 0.5, 0.5, 0]], "relaxed_in": "r²SCAN", "starting_structure": "a calculated one from the Alexandria database"}, "ground_state": {"method": "r²SCAN", "program": "dft", "energy_above_hull_meV_per_atom": 0, "magnetic_order": "ferromagnetic", "kind_of_order_is_decided_in_this_method": false}, "notes_on_the_results": {"notes": ["At Sn the calculation gives a contact hyperfine field of −0.7 T, counted as positive along the crystal's net spin moment.", "By Löwdin's projections, Sn's valence shell holds 1.44 s and 3.70 p electrons, of which the p orbital along the axis of Vzz holds 1.23 electrons, and the two across it 1.24 each on average. These counts move charge from anions to cations, so they compare only between sites with like neighbours, and to about 0.03 electron. In our tests an imbalance of under 0.2 electron followed the gradient poorly. In a few test crystals an s electron was worth about +3.6 mm/s of shift, and a p electron −0.4.", "The remaining notes are on the crystal's structure and ground state.", "The magnetic order is undecided, since the lowest states are too close to rank with confidence. DFT often gives a metal weak moments that the real one lacks, so this one's may not be real."]}, "run_times": {"this_property": ["r²SCAN single point with electric field gradients, 2 runs (18 atoms, spin-polarised): 96 s (256 k-points) and 2.9 min (576 k-points) on 16 vCPUs (AMD EPYC).", "r²SCAN single point (18 atoms, 256 k-points, spin-polarised): 1.7 min on 16 vCPUs (AMD EPYC).", "Together these used 98 vCPU-minutes."]}}